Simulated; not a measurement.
{"formula": "Na2ScTiS4", "space_group": "P2/m", "property": "orbital make-up of the electronic states", "method": {"name": "r²SCAN, with Löwdin's projections of the states", "program": "our DFT code", "known_error": "In our tests on 61 crystals, our DFT code and VASP agreed within 0.05 eV on a centre and 1 point on a share nine times in ten, but another choice of orbitals often changes a share by 10 to 60% of itself, and typically moves a centre by 0.1 eV, or by 0.3 for an early metal's d and 0.7 for a metal's p."}, "notes": ["Our DFT code projects the states on free atoms' orbitals, made orthogonal by Löwdin's method, and our own script averages over energy, so counts and shares are approximate.", "A shell's centre is the mean energy of the middle 80% of its filled states, over all its element's atoms, and its marks are the means around their 10% and 90% points. Its count includes its share of the bonds, so a formally empty shell has one too.", "Energies are from the valence-band top, and states are counted down to −17 eV. A shell may have gaps between its marks, so its centre is a mean and needn't be a level. Weight in a distant band can pull a mark far out, and the centre too.", "The shares of the highest filled and the lowest empty state are means over any states that are degenerate with them. Those within 0.3 eV can differ, since a flatter band nearby can outweigh that state.", "The rest of the states lies in shells that aren't named, such as most elements' outer s, or in no orbital, as between the atoms. Most metals' empty p shells aren't projected on, so their neighbours' counts and shares take in part of that weight.", "The d shell of Sc is wide enough to take in part of the neighbours' states, so its weight in the filled states can be too high.", "The remaining notes are on the crystal's structure and ground state.", "r²SCAN can choose the wrong magnetic order, or give one to a crystal that really has none."], "caution": "The crystal's structure or ground state is in some doubt; see the notes after the results.", "values": {"filled_shells": {"Sc 3d": {"electrons_per_atom": 1.6, "centre_eV": null, "lower_mark_eV": null, "upper_mark_eV": -2.5}, "Ti 3d": {"electrons_per_atom": 2.6, "centre_eV": -2.75, "lower_mark_eV": null, "upper_mark_eV": -0.1}, "S 3p": {"electrons_per_atom": 5.0, "centre_eV": -3.58, "lower_mark_eV": -5.0, "upper_mark_eV": -2.3}}, "shares_within_0.3_eV_of_the_valence_band_top_percent": {"Ti 3d": 80, "S 3p": 12, "Sc 3d": 5, "the rest": 3}, "shares_within_0.3_eV_of_the_conduction_band_bottom_percent": {"Ti 3d": 67, "Sc 3d": 14, "S 3p": 11, "the rest": 8}, "shares_of_the_highest_filled_state_percent": {"Ti 3d": 79, "S 3p": 14, "Sc 3d": 4, "the rest": 2}, "shares_of_the_lowest_empty_state_percent": {"Ti 3d": 57, "Sc 3d": 24, "S 3p": 9, "the rest": 10}}, "structure": {"cell": {"a": 6.4, "b": 3.691, "c": 6.896, "beta": 107.91}, "sites": [["Na", "1a", 0, 0, 0], ["Na", "1e", 0.5, 0.5, 0], ["Sc", "1f", 0, 0.5, 0.5], ["Ti", "1g", 0.5, 0, 0.5], ["S", "2m", 0.2454, 0, 0.7163], ["S", "2n", 0.268, 0.5, 0.2876]], "relaxed_in": "r²SCAN", "starting_structure": "a calculated one from the Alexandria database"}, "ground_state": {"method": "r²SCAN", "program": "our DFT code", "energy_above_hull_meV_per_atom": 17, "magnetic_order": "antiferromagnetic"}, "notes_on_the_results": {"notes": ["Part of Sc 3d lies far down, among the s bands, which pull its lower mark down to −10.6 eV, and can pull its centre too, which comes out at −4.12 eV, so neither is given as a value.", "Part of Ti 3d lies far down, among the s bands, which pull its lower mark down to −7.1 eV, so that isn't given as a value.", "The remaining notes are on the crystal's structure and ground state.", "Calculated moments can open a gap as narrow as this crystal's in one that is really a metal, as r²SCAN's do in TaSe₂, though a real gap may also be wider."]}, "run_times": {"this_property": ["Our DFT code, r²SCAN single point with density of states (16 atoms, 120 k-points, 675-point k-mesh for the density of states, spin-polarised): 2.3 min on 16 vCPUs (Intel Xeon)."]}}